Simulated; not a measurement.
{"formula": "CsPaB2O6", "space_group": "Pmn2_1", "property": "refractive index and optical absorption", "method": {"name": "r²SCAN by independent particles, moved to HSE06's gap, without excitons, local fields, phonons or spin–orbit coupling", "program": "dft", "known_error": "In our tests on 54 crystals with direct gaps over 1.2 eV, it missed the refractive index measured below the gap by 3% on average, while Abbe numbers were about a quarter too high, and absorption near the edge was often only half the measured."}, "notes": ["If p, d or f levels of Pa form a band edge, spin–orbit coupling mixes them, which can brighten a weak or forbidden transition, though not one that parity forbids. r²SCAN misplaces the f levels of Pa, so the transitions from or to them are unreliable.", "The onsets share the error of HSE06's gap. In our three tests on gaps that end in an empty f level, HSE06 without spin–orbit coupling lay 0 to 1.1 eV above the measured optical gap.", "The remaining notes are on the crystal's structure and ground state.", "Few compounds of Pa have been made, so a missing competing phase is likelier than usual.", "Where empty 5f levels set the gap, that in r²SCAN can be far narrower than a hybrid functional's, and we haven't tested it against measurement.", "With spin–orbit coupling a gap in r²SCAN is usually too narrow, so it needn't be nearer the real one than the gap without."], "caution": "Some of these results are doubtful; see the notes after them.", "structure": {"cell": {"a": 7.822, "b": 4.22, "c": 10.405}, "sites": [["Cs", "2a", 0, 0.0516, 0], ["Pa", "2a", 0, 0.3958, 0.3996], ["B", "4b", 0.1613, 0.5174, 0.6847], ["O", "2a", 0, 0.5377, 0.7426], ["O", "2a", 0, 0.8953, 0.3993], ["O", "4b", 0.1834, 0.4125, 0.5622], ["O", "4b", 0.2041, 0.3875, 0.2574]], "relaxed_in": "r²SCAN", "starting_structure": "a guess, made by putting other elements into another crystal's structure, and relaxing or resizing it with learned potentials"}, "values": {"refractive_index_at_long_wavelengths": 1.68, "electronic_permittivity": 2.81, "refractive_index_at_589_nm": 1.7, "refractive_index_at_589_nm_by_polarisation": {"along a": 1.68, "along b": 1.71, "along c": 1.71}, "birefringence_at_long_wavelengths": 0.026, "birefringence_at_589_nm": 0.029, "abbe_number": 45, "onset_of_direct_absorption_at_1_per_μm_eV": 5.74, "onset_above_band_gap_eV": 0.48, "onset_of_direct_absorption_at_10_per_μm_eV": 5.89, "direct_absorption_at_589_nm_per_μm": 0, "efficiency_of_an_ideal_solar_cell_0.5_μm_thick_by_direct_absorption_percent": 0.0}, "ground_state": {"method": "r²SCAN", "program": "dft", "energy_above_hull_meV_per_atom": 7, "magnetic_order": "none"}, "notes_on_the_results": {"notes": ["Every transition is moved up by 1.65 eV, which makes the least direct gap 5.39 eV, as in HSE06. The band gap in HSE06 is 5.25 eV, and without phonons nothing is absorbed between the two.", "The transition across r²SCAN's least direct gap, at Γ, is forbidden or nearly so: its Kane energy 2|p|²/m is under 0.01 eV. No transition at that point up to 3.0 eV higher has a mean Kane energy of 1 eV.", "Direct absorption that is under 1 per μm, but can still matter in a thick piece, begins at the least direct gap of 5.39 eV.", "The polarisations' onsets lie close together: their spread, from where one reaches 1 per μm to where all do, is 0.07 eV.", "Up to 12 eV, the mean ε₂, smoothed by 0.1 eV, has peaks of 1.8 at 6.7 eV, 2.0 at 8.1 eV and 3.0 at 9.7 eV.", "Spin–orbit coupling, which is left out, narrows the least direct gap by 0.32 eV, and may move the onsets by as much."]}, "run_times": {"this_property": ["HSE06 single point with band energies (20 atoms, 20 k-points, bands at 7 k-points): 2.6 min on 16 vCPUs (Intel Xeon).", "r²SCAN single point with independent-particle optics (20 atoms, 60 k-points, 30-point k-mesh for the optics, 157 bands, k·p interpolation between the k-points): 2.0 min on 4 vCPUs (Intel Xeon).", "r²SCAN single point with independent-particle optics (20 atoms, 60 k-points, 1 k-point for the optics, 62 empty bands): 60 s on 4 vCPUs (Intel Xeon).", "Together these used 53 vCPU-minutes."]}}